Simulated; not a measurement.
{"formula": "SrBiO3", "space_group": "R-3", "property": "dielectric response", "method": {"name": "r²SCAN perturbation theory, at 0 K", "program": "dft", "known_error": "In our tests of r²SCAN on salts of Pb or Bi, without spin–orbit coupling, the static permittivity was typically 17% from the measured one and up to 68% (12 crystals), and no electronic permittivity under 10 was compared with a measurement."}, "notes": ["The indices and the reflectance, at normal incidence, hold well below the gap and above the vibrations, and the polarisability is by Clausius and Mossotti's relation. A single permittivity is a mean over directions, and the single index and the reflectance follow from the mean electronic permittivity. The principal indices are listed lowest first, and the birefringence is their spread.", "Tensors have x along a and y in the plane of a and b, and a Born tensor is that of the atom at its site's listed position, with a row for each direction of the field. An element's sites are numbered in the structure's order.", "The listed frequencies are harmonic, at Γ and transverse, with each degenerate set given once. Stability away from Γ wasn't calculated."], "caution": "Some of these results are doubtful; see the notes after them.", "values": {"static_permittivity": 41.7, "electronic_permittivity": 6.82, "ionic_permittivity": 34.9, "refractive_index": 2.61, "principal_refractive_indices": [2.496, 2.668, 2.668], "birefringence": 0.173, "reflectance_below_the_gap": 0.199, "electronic_polarisability_Å3_per_formula_unit": 12.3, "static_permittivity_tensor": [[32.5, 0, 0], [0, 32.5, 0], [0, 0, 60.0]], "electronic_permittivity_tensor": [[7.12, 0, 0], [0, 7.12, 0], [0, 0, 6.23]], "born_charges_e": [{"site": "Sr", "mean": 2.48, "tensor": [[2.59, 0.09, 0], [-0.09, 2.59, 0], [0, 0, 2.27]]}, {"site": "Bi1", "mean": 5.73, "tensor": [[5.55, 1.29, 0], [-1.29, 5.55, 0], [0, 0, 6.1]]}, {"site": "Bi2", "mean": 4.92, "tensor": [[5.3, -0.66, 0], [0.66, 5.3, 0], [0, 0, 4.15]]}, {"site": "O", "mean": -2.6, "tensor": [[-2.76, -0.95, 0.95], [-0.68, -2.59, 0.83], [0.95, 0.65, -2.47]]}], "infrared_active_frequencies_cm-1": [64, 103, 130, 134, 186, 223, 287, 292, 447, 449], "permittivity_that_each_adds": [13.9, 8.42, 3.42, 1.79, 0.0, 0.9, 0.64, 3.48, 1.62, 0.72], "other_optical_frequencies_cm-1": [64, 81, 177, 280, 298, 362, 490, 549], "highest_polar_longitudinal_frequency_cm-1": 557}, "structure": {"cell": {"a": 6.104, "c": 14.571}, "sites": [["Sr", "6c", 0, 0, 0.2382], ["Bi", "3a", 0, 0, 0], ["Bi", "3b", 0, 0, 0.5], ["O", "18f", 0.0258, 0.4198, 0.7513]], "relaxed_in": "r²SCAN", "starting_structure": "a guess, made by putting other elements into another crystal's structure, and relaxing or resizing it with learned potentials"}, "ground_state": {"method": "r²SCAN", "program": "dft", "energy_above_hull_meV_per_atom": 23, "magnetic_order": "none"}, "notes_on_the_results": {"notes": ["Of the 34.9 that the ions add to the mean permittivity, 13.9 comes from the vibration at 64 cm⁻¹ (kinetic energy 63% Sr and 29% O), 8.42 from that at 103 cm⁻¹ (62% O and 29% Sr) and 3.48 from that at 292 cm⁻¹ (82% O and 13% Bi). The polar vibrations' mean frequency, weighted by what each adds and taken over inverse squares, is 88 cm⁻¹.", "The lowest optical vibration's kinetic energy is 63% Sr and 29% O, and the highest one's 100% O.", "With so narrow a gap the electronic permittivity can be far off.", "The structure's symmetry forbids piezoelectricity.", "The remaining notes are on the crystal's structure and ground state.", "The crystal lies 23 meV per atom above another structure of this formula, a measured one (COD 1008815) in space group P2_1/c.", "At its size, the gap in r²SCAN is typically 20 to 40% too narrow, by our tests, and can be under half the real one."]}, "run_times": {"this_property": ["r²SCAN DFPT Γ-point phonons, permittivity and Born charges with their ground state (10 atoms, 98 k-points, further k-points of its own for the field's response): 41 s on 16 vCPUs (AMD EPYC).", "r²SCAN DFPT Γ-point phonons with their ground state (10 atoms, 7×7×7 k-mesh): 36 s on 16 vCPUs (AMD EPYC).", "Together these used 21 vCPU-minutes."]}}